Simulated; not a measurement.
{"formula": "Rh3PdIn4", "space_group": "R-3m", "property": "surface energy and work function", "of": {"face": "(0 0 0 1)", "terminations": ["Pd, with In at 0.95 Å beneath it as cut", "In, with Rh at 0.91 Å and In at 1.86 Å beneath it as cut"]}, "method": {"name": "r²SCAN on a slab", "program": "dft", "known_error": "In our r²SCAN tests, work functions were 0.2 eV too low on average and up to 0.7 (37 faces of 16 crystals), and five elements' mean surface energies within 21% of measurement; compounds' are untested."}, "notes": ["The surface stress is rough: in our test on one face of a metal, it went from 0.8 to 1.9 N/m with the mesh and the thickness.", "The cut breaks 22.3 Pd–In (2.80 to 2.81 Å), 16.7 In–In (3.25 Å), 16.7 Rh–Pd (3.22 Å) and 11.1 Rh–In (2.81 Å) bonds per nm², for the two new faces together.", "The slab's two sides differ, so its energy and stress are their means, and any pair of numbers is in the order of the terminations.", "The slab is bare and stoichiometric. A learned potential (PET-OMat) chose its cut and starting positions, from which r²SCAN relaxed it, with its middle held. A reconstruction may have been missed, and no other thickness was tried."], "structure": {"cell": {"a": 4.552, "c": 22.332}, "sites": [["Rh", "3a", 0, 0, 0], ["Rh", "6c", 0, 0, 0.25], ["Pd", "3b", 0, 0, 0.5], ["In", "6c", 0, 0, 0.1239], ["In", "6c", 0, 0, 0.374]], "relaxed_in": "r²SCAN", "starting_structure": "a calculated one from the Alexandria database", "slab": {"atoms": 16, "thickness_A": 14.9, "surface_cell": {"a": 4.55, "b": 4.55, "gamma": 120.0}}}, "values": {"mean_surface_energy_J_per_m2": 1.18, "work_function_eV": [4.53, 4.42], "mean_tensile_surface_stress_averaged_over_directions_N_per_m": 2.5, "outer_atoms_move_out_from_slab_middle_A": [{"Pd": -0.28}, {"In": 0.0}]}, "ground_state": {"method": "r²SCAN", "program": "dft", "energy_above_hull_meV_per_atom": 24, "magnetic_order": "none"}, "notes_on_the_results": {"notes": ["Another cut of this face gives 1.12 J/m²."]}, "run_times": {"this_property": ["The learned potential PET-OMat, first guess at the structure, which DFT may not use (8 atoms): 8 s on 4 vCPUs (Intel Xeon).", "The learned potential PET-OMat, screening and relaxations of candidate slabs, 3 runs (at most 112 atoms): from 26 s (1 face) to 1.8 min (15 faces) on 16 vCPUs, summing to 3.0 min.", "r²SCAN relaxation in a fixed cell, 5 runs (cell with vacuum): from 9 s (16 atoms, 64 k-points, 4 steps) to 51 s (32 atoms, 40 k-points, 5 steps) on 16 vCPUs, summing to 2.8 min.", "r²SCAN single point, 6 runs: from 34 s (16 atoms, 714 k-points) to 2.2 min (48 atoms, 42 k-points, cell with vacuum) on 16 vCPUs, summing to 6.2 min.", "r²SCAN single point, 4 runs: from 24 s (16 atoms, 144 k-points, cell with vacuum) to 60 s (8 atoms, 1,421 k-points) on 4 vCPUs (AMD EPYC), summing to 2.9 min.", "Together these used 3.4 vCPU-hours.", "These runs were for 5 cuts of its faces together."]}}